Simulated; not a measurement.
{"formula": "Rb2NaMg2H7", "space_group": "I4/mmm", "property": "relaxed structure and formation energy", "method": {"name": "r²SCAN", "program": "dft", "known_error": "On compounds other than oxides and halides in our tests, it missed measured formation enthalpies by 0.06 eV per atom and volumes by 1.6% on average. Its competing phases and elements may have used any of our builds. Put on one zero, their energies agreed within 0.13 meV per atom in nine of ten, but about one magnetic run in fifty ended in another state."}, "notes": ["A learned potential took the relaxation's first steps, and DFT finished it. No distortion of lower symmetry was looked for, except any that an order of spins or orbitals brings, so the crystal may be unstable against one.", "The hull is built from a list of measured and predicted phases of these elements, in the same method. Most of those were relaxed by a learned potential and then loosely by DFT, which in a few left the potential's cell as it was.", "The formation energy leaves out zero-point energy, which matters with so much hydrogen.", "A label such as H1 counts that element's sites, in the structure's order.", "The formation energy is relative to bcc Rb, bcc Na, hcp Mg and H₂ molecules.", "Our list of phases has no other structure of this formula, so none was compared.", "The gap in r²SCAN is typically 20 to 30% too narrow, by our tests."], "values": {"formation_energy_eV_per_atom": -0.299, "energy_above_hull_meV_per_atom": 29, "cohesive_energy_eV_per_atom": 2.16, "band_gap_eV": 3.75, "gap_is_direct": false, "least_direct_gap_eV": 3.88, "density_g_per_cm3": 2.35, "volume_Å3_per_atom": 14.7, "magnetic_order": "none", "dimensions_of_bonding": 3, "is_polar": false, "nearest_neighbours_Å": {"Mg–H": 1.88, "Na–H": 2.73, "Rb–H": 2.84}, "neighbours": {"Rb": "9 H (4 at 2.84, 4 at 2.91 and 1 at 3.09 Å)", "Na": "12 H (8 at 2.73 and 4 at 2.84 Å) [NaH₁₂ cuboctahedron]", "Mg": "6 H (1 at 1.88, 1 at 1.99 and 4 at 2.01 Å) [MgH₆ octahedron]", "H1": "2 Mg at 1.88 Å (180° apart) and 4 Na at 2.84 Å", "H2": "1 Mg at 1.99 Å and 5 Rb (4 at 2.84 and 1 at 3.09 Å)", "H3": "2 Mg at 2.01 Å (179° apart), 2 Na at 2.73 Å and 2 Rb at 2.91 Å"}, "shortest_distances_of_other_pairs_Å": {"Na–Mg": 3.41, "Rb–Mg": 3.52, "Mg–Mg": 3.76, "Rb–Na": 3.95}, "lowest_mixture_of_other_formulas": [{"formula": "RbMgH3", "space_group": "P6_3/mmc", "share_of_atoms": 0.833, "formation_energy_eV_per_atom": -0.337, "structure_is_from": "the Materials Project"}, {"formula": "NaH", "space_group": "Fm-3m", "share_of_atoms": 0.167, "formation_energy_eV_per_atom": -0.288, "structure_is_from": "the Materials Project"}], "energy_above_that_mixture_meV_per_atom": 29}, "structure": {"cell": {"a": 4.02, "c": 21.832}, "sites": [["Rb", "4e", 0, 0, 0.1811], ["Na", "2a", 0, 0, 0], ["Mg", "4e", 0, 0, 0.414], ["H", "2b", 0, 0, 0.5], ["H", "4e", 0, 0, 0.3226], ["H", "8g", 0, 0.5, 0.0849]], "relaxed_in": "r²SCAN", "before_relaxation": {"source": "a calculated one from the Alexandria database", "space_group": "I4/mmm", "cell": {"a": 4.023, "c": 21.797}, "sites": [["Rb", "4e", 0, 0, 0.1813], ["Na", "2a", 0, 0, 0], ["Mg", "4e", 0, 0, 0.4134], ["H", "2b", 0, 0, 0.5], ["H", "4e", 0, 0, 0.3217], ["H", "8g", 0, 0.5, 0.0852]]}}, "notes_on_the_results": {"notes": ["Through its 12 H, Na shares faces with 4 Na and 8 Mg, and corners with 4 Na. Through its 6 H, Mg shares faces with 4 Na, and corners with 5 Mg (Mg–H–Mg 179 to 180°). That count leaves out Rb.", "No moments survive from a start with parallel spins.", "The band gap is indirect, from the zone-boundary point k = (0, 0, 1) to a point near k = (0.26, 0.26, 0). The least direct gap lies at the zone-boundary point k = (0.5, 0, 0.5). Here k is in the reciprocal axes of the conventional cell."]}, "run_times": {"relaxation_and_ground_state": ["The learned potential PET-MAD, first guess at the structure, which DFT may not use (12 atoms): 12 s on 4 vCPUs (AMD EPYC).", "r²SCAN single point, 2 runs (12 atoms): 3 s (64 k-points, spin-polarised) and 7 s (243 k-points) on 4 vCPUs.", "r²SCAN relaxation (12 atoms, 64 k-points, 5 steps): 10 s on 4 vCPUs (Intel Xeon).", "r²SCAN single point with band energies, 2 runs (12 atoms, 64 k-points): 9 s (bands at 53 k-points) and 9 s (bands at 29 k-points) on 4 vCPUs (Intel Xeon).", "Together these used 3.3 vCPU-minutes."]}}